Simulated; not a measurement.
{"formula": "Zn2MnPN4", "space_group": "I-42m", "property": "electronic permittivity and Born charges", "method": {"name": "HSE06 perturbation theory, with the ions held, on the structure from r²SCAN, in its magnetic order and averaged over that order's domains", "program": "dft", "known_error": "In our tests of HSE06 on 15 magnetic insulators, beside four in which it gave no value or didn't finish, the electronic permittivity was typically 6% from the measured one, and no crystal's mean error was much over 10%, except in two compounds of Eu, whose values were 20 and 51% too high."}, "notes": ["The indices and the reflectance, at normal incidence, hold well below the gap and above the vibrations, and the polarisability is by Clausius and Mossotti's relation. A single permittivity is a mean over directions, and the single index and the reflectance follow from the mean electronic permittivity. The principal indices are listed lowest first, and the birefringence is their spread.", "Tensors have x along a and y in the plane of a and b, and a Born tensor is that of the atom at its site's listed position, with a row for each direction of the field.", "The structure's stability wasn't tested in HSE06.", "The remaining notes are on the crystal's structure and ground state.", "r²SCAN can choose the wrong magnetic order, or give one to a crystal that really has none."], "caution": "Some of these results are doubtful; see the notes after them.", "values": {"electronic_permittivity": 7.68, "refractive_index": 2.77, "principal_refractive_indices": [2.426, 2.93, 2.93], "birefringence": 0.504, "reflectance_below_the_gap": 0.221, "electronic_polarisability_Å3_per_formula_unit": 14.1, "electronic_permittivity_tensor": [[8.58, 0, 0], [0, 8.58, 0], [0, 0, 5.88]], "born_charges_e": [{"site": "Zn", "mean": 1.89, "tensor": [[1.68, -0.22, 0], [0.22, 1.68, 0], [0, 0, 2.3]]}, {"site": "Mn", "mean": 3.5, "tensor": [[4.08, 0, 0], [0, 4.08, 0], [0, 0, 2.33]]}, {"site": "P", "mean": 4.41, "tensor": [[5.35, 0, 0], [0, 5.35, 0], [0, 0, 2.53]]}, {"site": "N", "mean": -2.92, "tensor": [[-3.2, -1.31, -0.09], [-1.31, -3.2, -0.09], [0.28, 0.28, -2.36]]}]}, "structure": {"cell": {"a": 4.476, "c": 8.535}, "sites": [["Zn", "4d", 0, 0.5, 0.25], ["Mn", "2a", 0, 0, 0], ["P", "2b", 0, 0, 0.5], ["N", "8i", 0.2177, 0.2177, 0.3933]], "relaxed_in": "r²SCAN", "starting_structure": "a calculated one from the Alexandria database"}, "ground_state": {"method": "r²SCAN", "program": "dft", "energy_above_hull_meV_per_atom": 52, "magnetic_order": "antiferromagnetic"}, "notes_on_the_results": {"notes": ["Those differ slightly, which adds to the error of any difference between the runs, and can by itself fail a check.", "The field's first k-mesh was too coarse, so HSE06's response is from a finer one.", "Where the gap without exact exchange is narrow or closed, as it is here, HSE06's electronic permittivity can be far off.", "The remaining notes are on the crystal's structure and ground state.", "Calculated moments can open a gap as narrow as this crystal's in one that is really a metal, as r²SCAN's do in TaSe₂, though a real gap may also be wider."]}, "run_times": {"this_property": ["HSE06 single point (16 atoms, 48 k-points, spin-polarised): 65 s on 16 vCPUs (Intel Xeon).", "HSE06 DFPT permittivity and Born charges with their ground state (16 atoms, 48 k-points, spin-polarised): 22 min on 32 vCPUs (Intel Xeon).", "PBEsol+U single point, 4 runs (16 atoms, spin-polarised): from 9 s (36 k-points, light settings) to 26 s (60 k-points) on 4 vCPUs (Intel Xeon), summing to 66 s.", "PBEsol+U single point (16 atoms, 512 k-points, spin-polarised): 27 s on 16 vCPUs (Intel Xeon).", "PBEsol+U search for the lowest filling of the orbitals, 2 runs (16 atoms, 3×3×3 k-mesh, spin-polarised, light settings): 11 to 20 s each on 4 vCPUs (Intel Xeon).", "PBEsol+U single point with band energies, 4 runs (16 atoms, 512 k-points, spin-polarised): from 19 s (bands at 18 k-points) to 2.2 min (bands at 682 k-points) on 16 vCPUs (Intel Xeon), summing to 3.5 min.", "HSE06 DFPT permittivity and Born charges with their ground state (16 atoms, 216 k-points, further k-points of its own for the field's response, spin-polarised): 17 min on 32 vCPUs (Intel Xeon).", "Together these used 22 vCPU-hours."]}}